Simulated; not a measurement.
{"formula": "Hf3Fe2Ga4", "space_group": "C2/m", "property": "Bader charges", "method": {"name": "r²SCAN, with Bader's analysis of the density", "program": "our DFT code", "known_error": "In our tests on over 100 crystals, our DFT code's and VASP's mean charges of an element differed by 0.01 e in the median, and by about 0.3 e at most, in perchlorates, where our DFT code's match a calculation with all the electrons."}, "notes": ["Sites are numbered by element in the order of the structure's list, and are given only where an element's atoms differ by 0.05 e or more.", "A Bader charge is not an oxidation state: in a salt it's usually smaller, and in an alloy it also counts how the atoms share the space.", "Our own script averages the atoms' charges, and gives any maximum of the density on a bond between two like atoms of a non-metal or metalloid to those atoms.", "Electrons between the atoms, as in an electride, count as an atom's unless the density has a maximum there.", "The values leave out spin–orbit coupling.", "The remaining notes are on the crystal's structure and ground state.", "r²SCAN puts the magnetic metals Cr, Fe and Co too low in energy beside many of their compounds, so one that has been made can seem unstable, most of all where that element is among its competing phases.", "r²SCAN can give a metal moments that are too large, or that the real one lacks, and can choose the wrong order."], "caution": "The crystal's structure or ground state is in some doubt; see the notes after the results.", "values": {"mean_charges_e": {"Hf": 1.37, "Fe": -0.43, "Ga": -0.82}, "charges_of_unlike_sites_e": {"Ga1": -0.77, "Ga2": -0.86}, "mean_basin_volumes_Å3": {"Hf": 15.0, "Fe": 15.1, "Ga": 18.2}}, "structure": {"cell": {"a": 9.829, "b": 4.229, "c": 7.981, "beta": 116.85}, "sites": [["Hf", "2a", 0, 0, 0], ["Hf", "4i", 0.3424, 0, 0.3247], ["Fe", "4i", 0.3495, 0, 0.6802], ["Ga", "4i", 0.0709, 0, 0.3961], ["Ga", "4i", 0.2921, 0, 0.9458]], "relaxed_in": "r²SCAN", "starting_structure": "a calculated one from the Alexandria database"}, "ground_state": {"method": "r²SCAN", "program": "our DFT code", "energy_above_hull_meV_per_atom": 63, "magnetic_order": "antiferromagnetic"}, "notes_on_the_results": {"notes": ["The remaining notes are on the crystal's structure and ground state.", "A non-collinear magnetic order, of which none was calculated, is likely to be lower.", "In its magnetic order, a distortion strains the crystal by up to 0.3%, which is averaged out in the structure that is given."]}, "run_times": {"this_property": ["Our DFT code, r²SCAN single point with Bader charges (18 atoms, 315 k-points, spin-polarised): 2.0 min on 16 vCPUs (AMD EPYC)."]}}